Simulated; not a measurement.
{"formula": "RhAsS4", "space_group": "C2/m", "property": "Seebeck coefficient against doping and temperature", "of": {"carriers": "electrons"}, "method": {"name": "Boltzmann equation at a constant relaxation time, on r²SCAN's bands with spin–orbit coupling and without rVV10", "program": "The DFT code and BoltzTraP2 26.3.1", "known_error": "In our tests on 18 doped crystals with gaps under 1 eV in r²SCAN, it missed 76 measured coefficients by 24 μV/K in the median, and nine in ten by under 100."}, "notes": ["BoltzTraP2 interpolated the bands from 478 k-points that symmetry leaves distinct, and misses further points near the edges by about 1 meV.", "Each mass is that of one parabolic band with as many electrons and the same conductivity or Seebeck coefficient. Those are of the electrons alone, and count the undoped crystal's own among them.", "The values without an axis are for grains of all orientations side by side. In so low a symmetry the axes are the conductivity's principal ones, which are found anew at each doping and temperature.", "While one sign of carrier conducts, the coefficient depends on how the relaxation time changes with energy, and not on its length. The second set of values has scattering in proportion to the density of states, which in doped crystals missed measurements by more, nearly always falling short, and sometimes had the wrong sign.", "Doping only moves the Fermi level in the static crystal's bands, which is crude at 10²¹ per cm³. Phonon drag and polarons are left out, and whether the crystal can be so doped or so heated isn't calculated."], "caution": "Some of these results are doubtful; see the notes after them.", "structure": {"cell": {"a": 11.472, "b": 3.446, "c": 5.951, "beta": 101.15}, "sites": [["Rh", "2a", 0, 0, 0], ["As", "2d", 0, 0.5, 0.5], ["S", "4i", 0.1193, 0, 0.3686], ["S", "4i", 0.3878, 0, 0.1262]], "relaxed_in": "r²SCAN+rVV10", "starting_structure": "a calculated one from the Alexandria database"}, "values": {"net_doping_per_cm3": [1e+18, 1e+19, 1e+20, 1e+21], "seebeck_coefficient_microvolt_per_K": {"300 K": [-454, -260, -104, -86], "600 K": [-607, -413, -240, -138], "900 K": [-173, -482, -332, -176]}, "seebeck_coefficient_with_scattering_by_density_of_states_microvolt_per_K": {"300 K": [-405, -213, -50, 90], "600 K": [-513, -316, -130, 21], "900 K": [-468, -393, -205, -34]}, "seebeck_coefficient_by_axis_microvolt_per_K": {"best conducting": {"300 K": [-453, -259, -104, -89], "600 K": [-610, -417, -244, -147], "900 K": [-169, -488, -340, -186]}, "second": {"300 K": [-452, -257, -98, -70], "600 K": [-590, -395, -219, -113], "900 K": [-332, -474, -306, -150]}, "third": {"300 K": [-475, -280, -126, -104], "600 K": [-639, -448, -271, -144], "900 K": [54, -458, -346, -175]}}, "conductivity_over_relaxation_time_1e18_per_ohm_m_s": {"300 K": [0.052, 0.51, 4.5, 18], "600 K": [0.032, 0.31, 2.7, 16], "900 K": [0.068, 0.2, 1.8, 13]}, "conductivity_over_relaxation_time_by_axis_1e18_per_ohm_m_s": {"best conducting": {"300 K": [0.096, 0.95, 8.2, 34], "600 K": [0.058, 0.57, 5.0, 30], "900 K": [0.13, 0.38, 3.4, 26]}, "second": {"300 K": [0.048, 0.48, 4.1, 14], "600 K": [0.028, 0.27, 2.3, 12], "900 K": [0.045, 0.15, 1.4, 9.2]}, "third": {"300 K": [0.011, 0.11, 1.1, 7.2], "600 K": [0.0086, 0.085, 0.79, 5.6], "900 K": [0.029, 0.063, 0.56, 4.5]}}, "undoped_seebeck_coefficient_microvolt_per_K": {"600 K": -193, "900 K": -18}, "undoped_seebeck_coefficient_with_scattering_by_density_of_states_microvolt_per_K": {"600 K": -733, "900 K": -456}, "undoped_seebeck_coefficient_by_axis_microvolt_per_K": {"best conducting": {"600 K": -190, "900 K": -10}, "second": {"600 K": -467, "900 K": -194}, "third": {"600 K": 237, "900 K": 186}}, "undoped_conductivity_over_relaxation_time_1e18_per_ohm_m_s": {"600 K": 0.0019, "900 K": 0.064}, "undoped_conductivity_over_relaxation_time_by_axis_1e18_per_ohm_m_s": {"best conducting": {"600 K": 0.0035, "900 K": 0.12}, "second": {"600 K": 0.0014, "900 K": 0.039}, "third": {"600 K": 0.00084, "900 K": 0.029}}, "undoped_carriers_of_each_sign_per_cm3": {"600 K": 3.9e+16, "900 K": 1.9e+18}, "fermi_level_above_the_conduction_band_bottom_eV": {"300 K": [-0.07, -0.01, 0.09, 0.21], "600 K": [-0.23, -0.11, 0.02, 0.17], "900 K": [-0.37, -0.25, -0.08, 0.12]}, "conductivity_mass_in_electron_masses": {"300 K": [0.54, 0.55, 0.63, 1.5], "600 K": [0.9, 0.91, 1.0, 1.8], "900 K": [1.5, 1.5, 1.6, 2.1]}, "seebeck_mass_in_electron_masses": {"300 K": [0.74, 0.74, 0.82, 3.0], "600 K": [1.2, 1.2, 1.4, 2.7], "900 K": [1.9, 1.9, 2.0, 2.6]}, "highest_power_factor_over_relaxation_time_1e10_W_per_m_K2_s": {"300 K": 14, "600 K": 30, "900 K": 41}, "doping_at_that_power_factor_per_cm3": {"300 K": 1e+21, "600 K": 1e+21, "900 K": 1e+21}, "seebeck_coefficient_at_that_power_factor_microvolt_per_K": {"300 K": -86, "600 K": -138, "900 K": -176}, "with_a_coefficient_of_at_least_100_microvolt_per_K": {"highest_power_factor_over_relaxation_time_1e10_W_per_m_K2_s": {"300 K": 5.0}, "doping_at_that_power_factor_per_cm3": {"300 K": 1e+20}, "seebeck_coefficient_at_that_power_factor_microvolt_per_K": {"300 K": -100}}, "gap_of_these_bands_eV": 0.91}, "ground_state": {"method": "r²SCAN+rVV10", "program": "dft", "energy_above_hull_meV_per_atom": 28, "magnetic_order": "none"}, "notes_on_the_results": {"notes": ["The undoped crystal's own electrons and holes change the coefficient by 10 μV/K or more up to 10¹⁹ per cm³ at 900 K, and the second set's often at heavier doping and lower temperature too. Those values hang on the gap, and on giving electrons and holes the same relaxation time. r²SCAN usually makes a gap too narrow. HSE06 gives these bands a gap of 1.41 eV.", "The bands have a gap of 0.91 eV, against a gap of 0.91 eV without spin–orbit coupling.", "Within 0.3 eV of their bottom, the conduction bands have minima at the zone-boundary point k = (1, 0, −0.5) (one valley) and at a point near k = (1, 0.37, −0.5) (2 valleys, 0.19 eV higher). Here k is in the reciprocal axes of the conventional cell. Valleys with a barrier of under 15 meV between them count as one.", "The undoped values hang on the gap, and the coefficient above all on the assumption that electrons and holes have the same relaxation time. At 600 K they hold only for a perfect crystal, since a real one's defects can outnumber so few carriers. At 300 K the gap is too wide for the sums to give them.", "The highest power factor is sought among the dopings of 10¹⁷ to 10²¹ per cm³ that give the coefficient the carriers' own sign, and leave the Fermi level within 0.5 eV of the gap. At 300, 600 and 900 K it is still rising at one of those limits. At 300 K its coefficient is under 100 μV/K in size, so the carriers' own conduction of heat would leave a poor thermoelectric.", "The remaining notes are on the crystal's structure and ground state.", "At its size, the gap in r²SCAN+rVV10 is typically 20 to 40% too narrow, by our tests, and can be under half the real one."]}, "run_times": {"this_property": ["r²SCAN single point, 2 runs (6 atoms): 6 s (80 k-points) and 9 s (384 k-points) on 4 vCPUs (AMD EPYC).", "r²SCAN single point with band energies (6 atoms, 216 k-points, bands at 283 k-points): 11 s on 16 vCPUs (AMD EPYC).", "r²SCAN single point with band energies (6 atoms, 216 k-points, bands at 18 k-points): 10 s on 4 vCPUs (AMD EPYC).", "r²SCAN+SOC single point with band energies, 3 runs (6 atoms, 160 k-points): from 9 s (bands at 104 k-points) to 23 s (bands at 302 k-points) on 16 vCPUs (Intel Xeon), summing to 51 s.", "BoltzTraP2, band interpolation and Boltzmann transport (6 atoms, 7 bands, 478 irreducible k-points): 12 s on 4 vCPUs (AMD EPYC).", "BoltzTraP2, band interpolation and search for valleys (6 atoms, 7 bands, 478 irreducible k-points): 7 s on 4 vCPUs (AMD EPYC).", "Together these used 19 vCPU-minutes."]}}